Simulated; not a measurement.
{"formula": "Pb2O3", "space_group": "P2_1/c", "property": "relaxed structure and ground state", "method": {"name": "LDA", "program": "dft", "in_general": "The crystal is relaxed with density functional theory in a plane-wave PAW code, using LDA, the local density approximation, with spin. DFT starts from a learned potential's guess (PET-MAD or PET-OMat) where that lies near the starting structure, and from the starting structure too where the guess goes far. A few collinear magnetic orders are tried wherever a moment survives, and the relaxation keeps the starting symmetry unless such an order lowers it. All this is at 0 K, for perfectly ordered crystals, without zero-point energy, spin–orbit coupling, a Hubbard U or long-range dispersion forces.", "caveats": ["Spin–orbit coupling, which is left out, may narrow or close this gap. In our tests on 186 insulators with lead, pooled over methods from PBE and r²SCAN to hybrids and G₀W₀, it took 0.3 eV off the gap in the median, and up to 1.4.", "Its PAW files were made for PBE, and in tests two programs' LDA formation energies typically differed by 0.01 eV per atom, and by 0.02 in oxides."]}, "values": {"volume_Å3_per_atom": 14.89, "density_g_per_cm3": 10.32, "formation_energy_eV_per_atom": -1.207, "band_gap_eV": 1.13, "least_direct_gap_eV": 1.21, "magnetic_order": "none"}, "structure": {"cell": {"a": 7.48, "b": 5.61, "c": 7.702, "beta": 112.9}, "sites": [["Pb", "4e", 0.0918, 0.2457, 0.118], ["Pb", "4e", 0.3893, 0.7389, 0.8619], ["O", "4e", 0.0728, 0.063, 0.362], ["O", "4e", 0.1914, 0.5937, 0.5494], ["O", "4e", 0.3733, 0.1263, 0.7718]], "relaxed_in": "LDA", "starting_structure": "a calculated one from the Materials Project", "before_relaxation": {"space_group": "P2_1/c", "cell": {"a": 7.601, "b": 5.681, "c": 7.851, "beta": 112.93}, "sites": [["Pb", "4e", 0.0886, 0.2456, 0.1171], ["Pb", "4e", 0.3877, 0.7417, 0.8539], ["O", "4e", 0.0663, 0.0675, 0.3596], ["O", "4e", 0.1906, 0.5912, 0.5504], ["O", "4e", 0.3687, 0.1269, 0.7651]]}}, "notes_on_the_results": {"notes": ["Relaxed Pb₂O₃: space group P2_1/c, 20 atoms in the primitive cell, 14.89 Å³ per atom, 10.32 g/cm³", "Neighbours: Pb1 has 6 O at 2.10 to 2.20 Å [PbO₆ octahedron, angles 80 to 99°]. Pb2 has 6 O at 2.27 to 2.91 Å [1 more O at 3.39 Å]. O1 has 4 Pb (1 at 2.19, 2 at 2.20 and 1 at 2.91 Å). O2 has 4 Pb (2 at 2.18, 1 at 2.42 and 1 at 2.61 Å). O3 has 4 Pb (3 at 2.10 to 2.46 and 1 at 2.79 Å). The shortest Pb–Pb distance is 3.29 Å.", "Formation energy: −1.207 eV per atom, from fcc Pb (space group Fm-3m) and O₂ molecules.", "Magnetism: no moments survive from a start with parallel spins.", "Band gap (LDA): 1.13 eV, indirect, from a point near k = (0, 0.22, 0) to a point near k = (0.26, 0, −0.37). The least direct gap is 1.21 eV, at a point near k = (0.43, 0, −0.08). Spin–orbit coupling, which is left out, may narrow or close this gap. In our tests on 186 insulators with lead, pooled over methods from PBE and r²SCAN to hybrids and G₀W₀, it took 0.3 eV off the gap in the median, and up to 1.4. Here k is in the reciprocal axes of the conventional cell."]}, "run_times": {"this_calculation": ["LDA single point, 2 runs (20 atoms): 15 s (36 k-points, spin-polarised) and 26 s (144 k-points) on 4 vCPUs (AMD EPYC).", "LDA relaxation (20 atoms, 36 k-points, 9 steps): 32 s on 4 vCPUs (AMD EPYC).", "LDA single point with band energies, 2 runs (20 atoms, 36 k-points): 5 s (bands at 71 k-points) and 17 s (bands at 94 k-points) on 16 vCPUs (AMD EPYC).", "LDA single point with band energies (20 atoms, 36 k-points, bands at 27 k-points): 18 s on 4 vCPUs (AMD EPYC).", "Together these used 12 vCPU-minutes."]}}